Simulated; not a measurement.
{"formula": "Lu2Sn2O7", "space_group": "Fd-3m", "property": "point defect", "of": {"defect": "Lu vacancy"}, "method": {"name": "HSE06 supercell at one k-point, with the atoms held where r²SCAN left them after a search in PBEsol, and corrected for its size", "program": "VASP 6.6.1, with our DFT code for the band gap and the permittivities, and pydefect 0.10.1 for the correction", "known_error": "This sort of defect wasn't checked systematically, but donors' levels deeper than 0.1 eV were 0.3 eV from measured ones on average, and anion vacancies' 0.5 eV; it binds localised holes less deeply than our study in r²SCAN, by up to 2 eV in the widest gaps."}, "notes": ["At a charge of −1 or above, the vacancy's holes can bond the anions around it in many ways. So further starting structures brought those anions together, or moved one towards the empty site. The most promising new structures, if any, were also relaxed in r²SCAN, and count where it finds them clearly lower. A still lower one isn't ruled out.", "Only the nearest neighbours are listed, so longer bonds may be left out.", "The remaining notes are on the crystal's structure and ground state.", "The gap in r²SCAN is typically 20 to 30% too narrow, by our tests."], "caution": "Some of these results are doubtful; see the notes after them.", "values": {"host_band_gap_eV": 4.42, "stable_charges": null, "transition_levels": [{"charges": "+3/+2", "above_valence_band_eV": null, "below_conduction_band_eV": null}, {"charges": "+2/0", "above_valence_band_eV": null, "below_conduction_band_eV": null}, {"charges": "0/-3", "above_valence_band_eV": 1.28, "below_conduction_band_eV": 3.13}]}, "structure": {"origin_choice": 2, "cell": {"a": 10.3}, "sites": [["Lu", "16c", 0, 0, 0], ["Sn", "16d", 0.5, 0.5, 0.5], ["O", "8a", 0.125, 0.125, 0.125], ["O", "48f", 0.4098, 0.125, 0.125]], "relaxed_in": "r²SCAN", "starting_structure": "a calculated one from the Materials Project"}, "ground_state": {"method": "r²SCAN", "program": "our DFT code", "energy_above_hull_meV_per_atom": 0, "magnetic_order": "none"}, "notes_on_the_results": {"notes": ["Charges from +3 to −3 were calculated, in a supercell of 88 atoms whose images lie 10.3 Å apart. There, at one mean-value k-point, away from Γ, VASP relaxed 50 defect structures with PBEsol, and then, with r²SCAN, the best at each charge that the defect held. A relaxation stops, often at its first step in the second functional, once it is predicted to gain under 4 meV more in the first or 8 meV in the second, and that gain is counted. One that runs out of steps may have up to 50 meV left. The size correction (after Kumagai and Oba) uses a static permittivity of 21.", "VASP then ran HSE06 on eight of the defect's structures and on the perfect cell, with the atoms held. Those are the states that were stable in r²SCAN or might become so, and the hybrid hasn't tested any other charge. The valence-band top is the perfect cell's highest level, moved by r²SCAN's step from its k-point to the true top, and the gap of 4.4 eV is HSE06's by our DFT code. These values leave out spin–orbit coupling, which narrows the ground state's gap by 0.02 eV.", "A hybrid can put a charge's structures and spins in another order than r²SCAN does, and tends to favour bonds between anions. So any other one that r²SCAN had relaxed was to be repeated too, if by r²SCAN's differences of energy it would come within 0.2 eV of being stable in HSE06, or within 0.8 eV where it has more such bonds than r²SCAN's choice. That added one run, at a charge of +1, but that changes none of the stable states.", "The level (0/−3) lies 1.28 eV above the valence-band top and 3.13 eV below the conduction-band bottom. It takes more than one electron at once (negative U), and there the charge −1 lies 1.14 eV higher and −2 lies 0.44 eV higher.", "At a charge of −3, its 8 nearest O (at first 2.23 to 2.45 Å away) move about 0.25 Å outwards. At a charge of 0, with one unpaired electron and 70% of the atoms' spin on one O, one O atom nearby moves 1.7 Å, and then has 3 Sn at 1.98 to 2.19 Å, while one other O atom moves 1.7 Å towards the site, and two O have formed a bond of 1.38 Å. At a charge of +2, with one unpaired electron and 69% of the atoms' spin on one O, one O atom nearby moves 3.5 Å, into the empty site, and then has 1 O at 1.49 Å, while one other O atom moves 2.8 Å, and 4 atoms have between them formed 2 O–O bonds of 1.38 to 1.49 Å. At a charge of +3, one O atom nearby moves 2.9 Å, into the empty site, and then has 2 O at 1.43 to 1.65 Å, while 2 other O atoms move 1.6 to 2.0 Å towards the site, and 4 atoms have between them formed 2 O–O bonds of 1.44 Å.", "At a charge of +1, HSE06 leaves a force of 2.3 eV/Å, net of any in the perfect cell, on an atom of a localised state that misses being stable by 0.24 eV, so that state might gain up to some tenths of an eV by relaxing. With self-interaction taken out, the study in r²SCAN traps a hole 1.32 eV from the valence-band top, at a charge of −2. Methods can differ by half an eV or more on such a carrier, even on one structure.", "The study in r²SCAN has these doubts, which the hybrid hasn't tested. With the Fermi level at the valence-band top, Sn on Lu's site and a distant vacancy of Sn together cost 3.0 eV less, so there this vacancy may turn into such a pair.", "In the study in r²SCAN, the last hole at a charge of +3 and +2 is bound hardly more deeply, if at all, than one that traps itself in the perfect crystal, which gains 0.39 eV with its self-interaction avoided. So it may belong or pass to the host, and those charges may not be stable. HSE06 often makes so wide a gap too narrow, by a few tenths of an eV or, in the widest, by over 2 eV, so levels may lie further from one edge or both than is given, and one just inside the true gap may be missed.", "Separate calculations, on this crystal or similar ones, suggest that, at a charge of +3, the vacancy may have a lower structure than this search found. So the values that this is estimated to change most aren't given, and others may be off by some tenths of an eV. The other values and notes are for the structures that were found, which may persist behind a barrier that wasn't calculated."]}, "run_times": {"this_property": ["Our DFT code, r²SCAN single point (22 atoms, 4×4×4 k-mesh): 11 s on 4 vCPUs (AMD EPYC).", "Our DFT code, HSE06 single point (22 atoms, 3×3×3 k-mesh): 21 s on 16 vCPUs (AMD EPYC).", "Our DFT code, r²SCAN single point with band energies (22 atoms, 4×4×4 k-mesh, bands at 4 k-points): 11 s on 4 vCPUs (AMD EPYC).", "Our DFT code, r²SCAN DFPT Γ-point phonons, permittivity and Born charges with their ground state (22 atoms, 4×4×4 k-mesh, further k-points of its own for the field's response): 65 s on 16 vCPUs (AMD EPYC).", "pydefect, finite-size charge corrections, 70 runs: 2 to 5 s each on 4 vCPUs, summing to 3.0 min.", "Its runs, timed or not, include those on the perfect crystal, and the semilocal search for the defect's structures."]}}